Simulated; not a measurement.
{"material": "amorphous SiO₂/largely crystalline HfO₂ with an oxide layer of Al, at 10.9×10¹⁴ cations/cm²", "family": "thinner and thicker dipole layers between amorphous silica and largely crystalline hafnia", "design": {"dopant": "Al", "codopant": null, "share": 50, "cations": 12}, "added_cations_1e14_per_cm2": {"Al": 10.88}, "method": "Learned potentials made this structure. NEP89 quenched the two films, and PET-MAD relaxed them, and then, with every mass set to 25 u, melted the middle of the stack at 5000 K, held it at 3200 K for 4.5 ps, cooled it to 1400 K in 9 ps and then to 100 K, and relaxed it. r²SCAN at 500 eV (PAW, Γ point, dipole correction) then relaxed it for up to 12 steps, towards 0.12 eV/Å. Atoms tagged 0 stayed where the potentials put them, and those tagged 2 moved as one body. The undoped stacks' and crystalline oxides' values were calculated beforehand in the DFT code, with the same PAW files. A threshold shift is the vacuum step of a blank, which is the same stack with a layer of HfO₂, less this stack's. The blank's layer has as many cations as this one. What HSE06 adds to the blank is taken from a blank with eight. No cell was tested for whether bonds still join the silica to the hafnia.", "check_against_measurements": "At this dose the method failed its check. With La, Al and Y, mean shifts from the blank were 0.37 V off, where predicting no shift gives 0.29, though the three came out in the measured order. From the stack with no layer, which wasn't the check's zero, they were 0.20 V off. The measured values were interpolated or scaled from other doses, and the other elements and quantities are unchecked at this one. Measured with Al alone, in other stacks: +40 mV for each 10¹⁴/cm² (Suarez-Segovia et al., IEEE Electron Device Letters), and +0.12 V for 0.56 nm of its oxide (Zheng et al., IEEE Transactions on Electron Devices, 2022).", "limits": "There is no silicon channel, gate metal or fixed charge, and the layer was put at the interface by hand. The potentials have no explicit long-range electrostatics. PET-MAD's energies favour large dipoles more than r²SCAN's do, so it probably exaggerates differences between layers. The slab's free faces can set its gap. The melt's height is fixed by an assumed volume for each oxide, which the added thickness mostly repeats.", "note": "This is one small glass. Its step scatters from glass to glass by 0.6 to 1.2 V, depending on the layer, so only the mean of many is a prediction. A state's shares are as the DFT code divides it among the atoms, and another division would give other shares.", "zero_of_the_shifts": "The blank only adds HfO₂ to HfO₂, which should shift nothing, yet its vacuum step lies 0.41 ± 0.05 V from that of the stack with no layer, for an unknown cause. So the zero of these shifts is unsure by about that much, and those from the blank were mostly more negative than the measured ones.", "threshold_shift_of_all_cells_V": {"mean": 0.295, "standard_error": 0.088, "cells": 125, "mean_from_the_stack_with_no_layer": 0.718}, "r2SCAN": {"vacuum_step_hafnia_less_silica_eV": -2.569, "slab_gap_eV": 3.714, "highest_filled_state_shares": {"O": 0.95, "Si": 0.01, "Hf": 0.0, "Al": 0.04}, "lowest_empty_state_shares": {"O": 0.43, "Si": 0.0, "Hf": 0.57, "Al": 0.0}, "threshold_shift_V": 0.498, "largest_force_left_eV_per_angstrom": 0.189, "dopants": {"Al": {"effective_coordination_number": 4.05, "oxygen_bond_angstrom": 1.78, "share_of_its_oxygens_on_Si": 0.28, "share_of_its_oxygens_on_Hf": 0.59}}, "Si_O_Si_bridges": 43, "oxygens_on_one_Si": 10, "O_O_bonds": 0}, "structure_from_the_learned_potentials": {"cell_angstrom": [10.5, 10.5, 30.0], "elements": "O O O Si O O Si Si O O O O O O Si O O Si Si O O O Si O O Si Si Si Si O O O Si Si O O O O O O O O O Si O Si O O O O O O Si Si Si O Si O Si O Si O O Si O Si Si O O O O O O O Hf Hf O O O Hf O O O Hf O Hf Hf O O O O Hf O Hf O O Hf O Hf O Hf O O Hf O Hf O O O O O O Hf O O O O Hf Hf Hf O O O O O Hf O Hf O O O Hf Hf Hf O O Hf O Hf O O O O O Al Al O O O Al Al O O O Al O Al O Al Al O O Al O Al O O O O Al O Al O O", "tags": "010101000100110001111001111100000010100001110011001100111000000011110011212111122111122221111111211112222122122221112211222111121211211221221121111111111111111111111111111111", "positions_angstrom": [[1.491, 1.993, 9.019], [2.15, 3.887, 10.809], [9.067, 2.102, 5.513], [4.838, 9.038, 12.017], [9.126, 8.83, 7.67], [2.473, 5.922, 12.374], [10.117, 4.784, 8.394], [3.852, 3.66, 6.682], [1.049, 8.034, 7.737], [5.033, 8.366, 10.524], [8.272, 7.332, 5.67], [5.706, 0.946, 8.24], [7.132, 2.189, 9.908], [0.436, 10.16, 8.836], [5.2, 6.271, 7.296], [8.322, 10.027, 5.475], [3.523, 3.583, 8.242], [0.929, 0.736, 9.875], [1.698, 4.514, 12.256], [0.102, 4.625, 12.378], [9.151, 9.355, 12.042], [2.605, 4.09, 5.77], [10.39, 8.672, 8.673], [2.143, 0.142, 10.769], [9.042, 6.62, 11.903], [8.792, 0.247, 11.276], [9.127, 9.79, 15.559], [9.339, 5.07, 11.458], [1.323, 4.971, 6.144], [8.034, 4.657, 5.867], [4.728, 7.453, 6.291], [4.507, 6.543, 8.744], [7.152, 0.854, 8.991], [3.943, 8.838, 6.586], [2.57, 7.563, 10.277], [4.949, 4.838, 6.592], [9.975, 4.89, 9.965], [9.481, 3.463, 7.691], [6.614, 1.457, 5.794], [8.233, 0.871, 7.772], [0.058, 4.29, 5.404], [7.757, 10.278, 10.09], [1.861, 3.859, 13.836], [3.917, 7.887, 9.425], [1.112, 4.947, 7.772], [1.286, 8.006, 6.125], [10.129, 1.04, 10.795], [3.844, 2.07, 10.253], [4.82, 10.1, 6.16], [6.773, 6.34, 7.558], [8.19, 1.376, 12.331], [10.057, 7.916, 10.009], [9.26, 3.594, 6.073], [5.319, 1.043, 6.65], [2.731, 2.98, 9.529], [3.468, 8.354, 12.623], [3.388, 1.016, 11.385], [9.29, 6.03, 7.755], [9.034, 8.709, 6.046], [0.013, 8.662, 5.396], [8.076, 6.075, 6.674], [2.578, 8.879, 5.736], [1.52, 6.485, 5.647], [8.101, 0.973, 6.149], [5.97, 9.051, 13.13], [2.339, 7.463, 11.89], [9.872, 7.969, 11.61], [0.846, 7.947, 12.279], [3.565, 8.89, 8.165], [4.25, 2.17, 6.254], [4.648, 0.105, 11.689], [10.24, 8.532, 15.534], [6.943, 5.295, 23.897], [2.274, 3.889, 20.598], [4.231, 5.532, 23.997], [3.947, 9.481, 20.117], [0.437, 1.593, 18.629], [2.854, 8.251, 16.491], [0.259, 5.297, 18.944], [4.347, 1.63, 24.036], [8.255, 0.181, 24.039], [5.602, 0.158, 20.413], [9.812, 3.318, 20.066], [9.049, 8.527, 20.263], [8.008, 6.893, 16.68], [7.012, 7.223, 23.21], [1.449, 3.488, 22.428], [5.309, 7.245, 24.43], [0.029, 3.412, 24.016], [0.718, 3.491, 16.79], [7.171, 4.061, 20.595], [1.264, 3.475, 18.869], [0.298, 7.558, 17.641], [9.346, 1.316, 19.995], [8.285, 1.278, 21.717], [8.209, 4.322, 17.614], [9.605, 9.003, 23.832], [4.84, 7.586, 19.791], [4.172, 5.799, 20.118], [8.079, 6.896, 19.485], [6.736, 3.541, 18.527], [8.071, 7.981, 24.604], [8.358, 6.105, 22.066], [9.221, 5.032, 23.591], [5.738, 1.879, 22.604], [3.805, 1.446, 16.803], [2.761, 2.039, 22.955], [4.941, 5.319, 22.182], [2.445, 0.479, 20.423], [2.377, 4.945, 23.434], [3.026, 10.421, 24.196], [8.53, 8.936, 22.122], [6.433, 3.801, 22.449], [8.085, 4.171, 11.709], [3.282, 9.243, 21.97], [10.466, 9.993, 20.08], [10.304, 6.692, 24.076], [4.22, 8.859, 23.666], [6.601, 6.998, 17.961], [6.401, 0.296, 18.603], [4.678, 3.58, 24.511], [5.539, 10.44, 24.157], [8.066, 3.219, 23.495], [7.745, 1.856, 18.954], [10.484, 7.148, 20.743], [9.217, 5.237, 20.302], [2.539, 6.606, 21.006], [9.432, 1.724, 23.373], [6.911, 4.042, 15.204], [0.253, 0.275, 23.984], [6.265, 8.967, 17.747], [0.225, 1.537, 16.385], [6.875, 0.039, 22.531], [1.392, 6.959, 19.289], [2.911, 2.598, 18.06], [2.924, 7.273, 23.892], [1.734, 0.143, 22.463], [2.199, 8.794, 19.161], [1.341, 6.75, 22.685], [5.846, 8.694, 22.263], [0.355, 1.693, 21.855], [0.043, 4.997, 22.004], [0.883, 8.719, 22.799], [8.021, 10.016, 19.555], [8.549, 1.581, 14.09], [4.57, 8.924, 16.814], [6.874, 1.275, 14.593], [2.063, 1.53, 15.485], [4.959, 7.093, 16.728], [7.081, 2.778, 11.527], [3.3, 6.518, 16.728], [2.95, 5.915, 18.435], [1.368, 10.377, 17.245], [9.898, 5.424, 15.485], [1.211, 8.76, 16.663], [9.326, 2.762, 15.185], [8.494, 4.252, 15.826], [2.816, 1.697, 12.688], [1.008, 4.592, 15.399], [9.674, 6.964, 16.334], [9.814, 0.407, 14.555], [4.869, 10.183, 15.628], [5.958, 2.864, 14.366], [7.699, 9.284, 15.152], [1.385, 10.473, 19.07], [5.805, 2.923, 12.657], [2.235, 5.693, 15.744], [5.592, 5.216, 18.728], [5.623, 2.043, 17.653], [6.264, 10.063, 14.528], [4.201, 10.281, 18.111], [2.85, 2.416, 14.191], [4.348, 2.592, 15.116], [9.215, 0.154, 16.936]]}, "structure_after_r2SCAN": {"cell_angstrom": [10.5, 10.5, 30.0], "elements": "O O O Si O O Si Si O O O O O O Si O O Si Si O O O Si O O Si Si Si Si O O O Si Si O O O O O O O O O Si O Si O O O O O O Si Si Si O Si O Si O Si O O Si O Si Si O O O O O O O Hf Hf O O O Hf O O O Hf O Hf Hf O O O O Hf O Hf O O Hf O Hf O Hf O O Hf O Hf O O O O O O Hf O O O O Hf Hf Hf O O O O O Hf O Hf O O O Hf Hf Hf O O Hf O Hf O O O O O Al Al O O O Al Al O O O Al O Al O Al Al O O Al O Al O O O O Al O Al O O", "tags": "010101000100110001111001111100000010100001110011001100111000000011110011212111122111122221111111211112222122122221112211222111121211211221221121111111111111111111111111111111", "positions_angstrom": [[1.491, 1.993, 9.019], [2.247, 3.827, 10.801], [9.067, 2.102, 5.513], [4.906, 8.934, 11.939], [9.126, 8.83, 7.67], [2.533, 5.823, 12.413], [10.117, 4.784, 8.394], [3.852, 3.66, 6.682], [1.049, 8.034, 7.737], [5.039, 8.354, 10.431], [8.272, 7.332, 5.67], [5.706, 0.946, 8.24], [7.093, 2.125, 10.006], [0.384, 10.184, 8.774], [5.2, 6.271, 7.296], [8.322, 10.027, 5.475], [3.523, 3.583, 8.242], [0.981, 0.683, 9.828], [1.78, 4.402, 12.248], [0.186, 4.538, 12.388], [9.182, 9.263, 12.025], [2.605, 4.09, 5.77], [10.39, 8.672, 8.673], [2.253, -0.008, 10.576], [9.125, 6.548, 11.919], [8.862, 0.15, 11.233], [9.261, 9.307, 15.358], [9.426, 5.004, 11.469], [1.323, 4.971, 6.144], [8.034, 4.657, 5.867], [4.728, 7.453, 6.291], [4.507, 6.543, 8.744], [7.152, 0.854, 8.991], [3.943, 8.838, 6.586], [2.583, 7.47, 10.282], [4.949, 4.838, 6.592], [10.047, 4.871, 9.973], [9.481, 3.463, 7.691], [6.614, 1.457, 5.794], [8.233, 0.871, 7.772], [0.058, 4.29, 5.404], [7.824, 10.247, 10.041], [1.942, 3.576, 13.743], [3.887, 7.865, 9.395], [1.112, 4.947, 7.772], [1.286, 8.006, 6.125], [10.239, 0.935, 10.85], [3.901, 1.978, 10.169], [4.82, 10.1, 6.16], [6.773, 6.34, 7.558], [8.252, 1.238, 12.325], [10.127, 7.899, 10.014], [9.26, 3.594, 6.073], [5.319, 1.043, 6.65], [2.772, 2.93, 9.51], [3.546, 8.266, 12.587], [3.462, 0.866, 11.246], [9.29, 6.03, 7.755], [9.034, 8.709, 6.046], [0.013, 8.662, 5.396], [8.076, 6.075, 6.674], [2.578, 8.879, 5.736], [1.52, 6.485, 5.647], [8.101, 0.973, 6.149], [6.123, 8.809, 12.941], [2.397, 7.361, 11.896], [9.943, 7.898, 11.61], [0.911, 7.871, 12.297], [3.565, 8.89, 8.165], [4.25, 2.17, 6.254], [4.738, 0.026, 11.695], [10.366, 8.05, 15.283], [6.889, 4.642, 23.619], [2.305, 3.288, 20.375], [4.177, 4.879, 23.719], [3.969, 8.865, 19.899], [0.457, 1.016, 18.398], [2.936, 7.737, 16.33], [0.309, 4.726, 18.719], [4.294, 0.976, 23.758], [8.201, -0.473, 23.761], [5.65, -0.49, 20.197], [9.855, 2.709, 19.841], [9.093, 7.958, 19.998], [8.039, 6.188, 16.412], [6.959, 6.569, 22.933], [1.395, 2.835, 22.15], [5.256, 6.592, 24.152], [-0.025, 2.759, 23.738], [0.793, 3.01, 16.602], [7.069, 3.376, 20.318], [1.273, 2.904, 18.691], [0.258, 7.123, 17.464], [9.32, 0.731, 19.716], [8.243, 0.628, 21.431], [8.42, 3.963, 17.855], [9.552, 8.349, 23.554], [4.862, 6.983, 19.515], [4.204, 5.194, 19.877], [8.058, 6.397, 19.228], [6.697, 2.947, 18.092], [8.018, 7.327, 24.326], [8.304, 5.452, 21.788], [9.168, 4.378, 23.313], [5.684, 1.225, 22.326], [3.695, 0.766, 16.638], [2.708, 1.385, 22.677], [4.888, 4.666, 21.904], [2.505, -0.094, 20.189], [2.323, 4.291, 23.156], [2.972, 9.768, 23.918], [8.476, 8.282, 21.844], [6.379, 3.147, 22.171], [8.18, 4.094, 11.704], [3.215, 8.582, 21.703], [10.509, 9.441, 19.867], [10.251, 6.038, 23.799], [4.167, 8.205, 23.388], [6.626, 6.378, 17.728], [6.413, -0.301, 18.373], [4.625, 2.926, 24.233], [5.485, 9.786, 23.879], [8.012, 2.566, 23.217], [7.786, 1.292, 18.539], [10.477, 6.548, 20.485], [9.137, 4.605, 19.928], [2.55, 6.004, 20.747], [9.379, 1.07, 23.096], [6.857, 3.35, 15.951], [0.2, -0.379, 23.706], [6.354, 8.358, 17.481], [0.304, 1.058, 16.207], [6.821, -0.614, 22.253], [1.412, 6.38, 19.064], [2.881, 1.966, 17.877], [2.87, 6.619, 23.614], [1.681, -0.511, 22.185], [2.186, 8.235, 18.916], [1.287, 6.096, 22.407], [5.792, 8.04, 21.985], [0.309, 1.053, 21.585], [0.002, 4.361, 21.729], [0.829, 8.065, 22.522], [8.068, 9.455, 19.275], [8.561, 1.229, 14.073], [4.66, 8.334, 16.6], [6.938, 0.819, 14.642], [2.049, 1.068, 15.207], [5.011, 6.502, 16.449], [7.192, 2.688, 11.643], [3.339, 6.006, 16.547], [2.982, 5.337, 18.206], [1.618, 9.928, 17.007], [9.929, 4.946, 15.374], [1.303, 8.27, 16.514], [9.25, 2.381, 15.218], [8.591, 3.898, 16.045], [2.827, 1.534, 12.517], [1.019, 4.171, 15.265], [9.704, 6.532, 16.105], [9.846, 0.043, 14.427], [4.923, 9.633, 15.449], [6.02, 2.399, 14.645], [7.818, 8.796, 15.011], [1.428, 9.939, 18.862], [6.148, 2.864, 13.006], [2.151, 5.345, 15.608], [5.61, 4.632, 18.47], [5.522, 1.376, 17.474], [6.376, 9.612, 14.448], [4.268, 9.626, 17.928], [2.896, 2.094, 14.074], [4.338, 2.108, 15.089], [9.445, -0.468, 16.792]]}, "run_times": ["melt and quench of 2 cells with the learned potential PET-MAD, 64 runs (174 atoms): 3,056 to 6,190 s each on 4 vCPUs (AMD EPYC).", "r²SCAN relaxation, 128 runs (174 atoms): 103 to 1,002 s each on 16 vCPUs (AMD EPYC, Intel Xeon).", "HSE06 single point, 4 runs (174 atoms): 357 to 930 s each on 16 vCPUs (AMD EPYC, Intel Xeon)."]}